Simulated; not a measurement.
{"material": "amorphous SiO₂/largely crystalline HfO₂ with an oxide layer of 50% Dy and 50% Ti", "family": "dipole layers between amorphous silica and largely crystalline hafnia", "design": {"dopant": "Dy", "codopant": "Ti", "share": 50}, "added_cations_1e14_per_cm2": {"Dy": 3.63, "Ti": 3.63}, "method": "Learned potentials made this structure. NEP89 quenched the two films, and PET-MAD relaxed them, and then, with every mass set to 25 u, melted the middle of the stack at 5000 K, held it at 3200 K for 4.5 ps, cooled it to 1400 K in 9 ps and then to 100 K, and relaxed it. r²SCAN in our DFT code at 500 eV (PAW, Γ point, dipole correction) then relaxed it for up to 12 steps, towards 0.12 eV/Å. Atoms tagged 0 stayed where the potentials put them, and those tagged 2 moved as one body. The undoped stacks' and crystalline oxides' values were calculated beforehand in our DFT code, with the same PAW files. A threshold shift is the vacuum step of a blank, which is the same stack with a layer of HfO₂, less this stack's. The learned potential is poor for open 4f shells, so it melted Y in place of Dy, and only the DFT relaxation tells the two apart. There Dy is trivalent, with its 4f electrons held in the core, so their levels are left out of the gap.", "check_against_measurements": "This method missed its check: for six elements, differences between mean shifts were 0.32 V off, where 0.25 was allowed and predicting no change gives 0.44. That supports a large change's direction, and not its size. The other quantities are unchecked. Measured with Dy alone, in other stacks: about −0.25 V from a 1 nm cap, of which an unknown share reached the interface (Van Elshocht et al., Journal of Vacuum Science and Technology B 27, 209, 2009). Measured with Ti alone, in other stacks: about +0.25 V for 1 nm of its oxide (Maeng et al., Applied Physics Letters 96, 082905, 2010).", "limits": "There is no silicon channel, gate metal or fixed charge, and the layer was put at the interface by hand. The potentials have no explicit long-range electrostatics. PET-MAD's energies favour large dipoles more than r²SCAN's do, so it probably exaggerates differences between layers. The slab's free faces can set its gap. The melt's height is fixed by an assumed volume for each oxide, which the added thickness mostly repeats.", "note": "This is one small glass. Its step scatters from glass to glass by 0.6 to 1.2 V, depending on the layer, so only the mean of many is a prediction. A state's shares are as our DFT code divides it among the atoms, and another division would give other shares.", "caution": "Some of these results are doubtful; see the notes after them.", "zero_of_the_shifts": "The blank only adds HfO₂ to HfO₂, which should shift nothing, yet its vacuum step lies 0.26 ± 0.05 V from that of the stack with no layer, for an unknown cause. So the zero of these shifts is unsure by about that much, and those from the blank were mostly more negative than the measured ones. This layer's mean shift is negative from the blank and positive from the stack with no layer, so the calculation doesn't show which way it moves a threshold.", "threshold_shift_of_all_cells_V": {"mean": -0.219, "standard_error": 0.068, "cells": 127, "mean_from_the_stack_with_no_layer": 0.053}, "r2SCAN": {"vacuum_step_hafnia_less_silica_eV": -1.391, "slab_gap_eV": 2.75, "highest_filled_state_shares": {"O": 0.96, "Si": 0.0, "Hf": 0.04, "Dy": 0.0, "Ti": 0.0}, "lowest_empty_state_shares": {"O": 0.22, "Si": 0.01, "Hf": 0.0, "Dy": 0.01, "Ti": 0.75}, "threshold_shift_V": -0.311, "largest_force_left_eV_per_angstrom": 0.274, "dopants": {"Dy": {"effective_coordination_number": 4.46, "oxygen_bond_angstrom": 2.213, "share_of_its_oxygens_on_Si": 0.37, "share_of_its_oxygens_on_Hf": 0.53}, "Ti": {"effective_coordination_number": 4.2, "oxygen_bond_angstrom": 1.855, "share_of_its_oxygens_on_Si": 0.43, "share_of_its_oxygens_on_Hf": 0.29}}, "Si_O_Si_bridges": 43, "oxygens_on_one_Si": 10, "O_O_bonds": 0}, "structure_from_the_learned_potentials": {"cell_angstrom": [10.5, 10.5, 29.0], "elements": "O O O O O Si Si Si Si O Si Si O O O O O O O O Si Si O O Si Si O O O O Si O O Si Si O O Si O O Si Si Si Si O Si O O O O O O Si Si O O O Si O O O O O Si O O O O O Si O O Hf O Hf Hf Hf Hf O O O O O O O O O O O Hf O O O O O O O O O O O O O O Hf Hf Hf O O O O O Hf Hf Hf O O O O O Hf Hf Hf Hf Hf Hf O Hf O Hf Hf O O O O O Hf Hf O O Hf O O O Dy O O O Dy O O O Ti O Ti O O Dy Ti Ti O O O O O Dy", "tags": "0110100111100100111001010110001111000011111110111000011100000000001110012211112111212112212221211212122112122121212112121221222211221111212221121111111111111111111111", "positions_angstrom": [[1.5, 6.109, 8.544], [0.424, 0.745, 11.428], [1.768, 8.432, 12.179], [9.453, 1.032, 5.217], [9.733, 7.652, 12.552], [4.208, 8.184, 6.222], [9.647, 2.476, 6.012], [8.966, 8.946, 13.192], [0.538, 7.498, 11.602], [3.663, 9.376, 10.379], [7.824, 5.078, 9.345], [3.072, 6.487, 8.411], [7.533, 4.379, 7.914], [1.324, 4.722, 13.817], [8.498, 3.562, 5.599], [2.8, 2.696, 7.536], [2.297, 1.6, 9.855], [1.114, 3.341, 11.456], [4.981, 4.967, 11.559], [9.347, 2.106, 7.575], [7.524, 4.675, 6.327], [0.61, 4.568, 12.397], [7.769, 8.031, 7.656], [7.847, 3.933, 10.464], [6.704, 9.218, 7.686], [0.029, 6.732, 8.877], [3.137, 3.6, 16.548], [3.265, 4.152, 5.452], [8.193, 6.123, 5.943], [9.105, 8.671, 5.416], [1.657, 1.805, 11.349], [6.562, 0.896, 13.349], [9.018, 0.628, 9.706], [5.369, 0.828, 12.305], [9.963, 10.041, 5.729], [0.976, 9.902, 5.209], [5.645, 8.907, 6.501], [2.952, 1.328, 8.401], [5.837, 0.312, 10.862], [4.862, 2.356, 12.043], [5.341, 3.787, 12.595], [5.252, 6.286, 10.647], [9.338, 0.738, 11.263], [8.267, 3.565, 11.982], [9.303, 5.761, 9.337], [2.338, 2.895, 5.98], [8.723, 9.949, 11.975], [3.836, 6.597, 9.879], [6.575, 6.075, 9.73], [3.351, 7.867, 7.576], [0.69, 3.065, 5.848], [9.98, 10.101, 7.351], [4.397, 5.188, 6.09], [4.931, 10.137, 9.719], [5.867, 9.03, 9.041], [6.936, 3.756, 12.893], [5.934, 4.643, 5.887], [2.359, 10.478, 5.824], [3.961, 5.355, 7.659], [3.424, 9.337, 5.402], [2.252, 0.192, 7.457], [2.692, 1.472, 5.23], [4.458, 0.77, 8.665], [8.807, 7.499, 6.549], [10.143, 7.243, 7.412], [4.354, 6.725, 5.476], [0.216, 7.859, 10.039], [9.478, 4.472, 12.534], [8.713, 2.035, 11.955], [9.003, 0.622, 8.132], [7.481, 0.161, 7.703], [0.969, 5.944, 11.576], [4.066, 4.946, 23.362], [5.216, 3.195, 23.787], [1.865, 10.144, 18.196], [7.512, 2.948, 18.115], [2.133, 6.574, 18.502], [9.859, 1.082, 16.486], [10.466, 3.204, 23.791], [0.913, 10.438, 20.017], [9.128, 6.056, 18.832], [3.236, 1.113, 18.629], [2.774, 3.202, 23.737], [8.606, 0.968, 18.725], [5.536, 4.946, 21.973], [0.673, 1.678, 18.025], [9.043, 3.334, 19.453], [5.535, 8.448, 21.97], [10.462, 10.203, 23.786], [7.116, 10.085, 18.433], [8.02, 10.202, 23.736], [8.062, 8.452, 21.779], [5.537, 1.449, 21.968], [6.028, 1.437, 18.003], [2.771, 10.199, 23.733], [8.436, 8.607, 18.431], [4.343, 1.318, 15.164], [2.815, 1.454, 21.778], [5.821, 8.572, 17.851], [2.813, 8.453, 21.774], [8.725, 2.707, 16.624], [5.213, 10.198, 23.783], [5.211, 6.696, 23.785], [1.138, 4.76, 18.22], [7.424, 6.894, 18.541], [1.401, 10.204, 22.26], [4.893, 1.53, 19.778], [8.064, 4.95, 21.781], [10.462, 6.7, 23.787], [4.355, 10.043, 12.893], [8.019, 6.705, 23.736], [3.007, 9.775, 16.363], [6.654, 3.198, 22.261], [10.136, 1.531, 19.894], [1.404, 3.205, 22.262], [6.451, 6.022, 14.142], [6.337, 6.58, 20.173], [8.066, 1.454, 21.78], [6.116, 10.403, 20.126], [8.023, 3.202, 23.738], [5.228, 4.915, 19.773], [4.064, 8.447, 23.359], [9.314, 8.451, 23.364], [10.305, 4.905, 19.818], [6.65, 6.698, 22.262], [9.317, 4.95, 23.365], [2.77, 6.703, 23.729], [4.069, 1.448, 23.362], [1.042, 6.557, 20.155], [2.258, 3.033, 18.325], [6.652, 10.199, 22.261], [0.285, 8.453, 21.974], [4.819, 6.157, 16.204], [6.294, 3.079, 20.096], [7.696, 6.662, 16.481], [6.576, 4.89, 18.176], [9.318, 1.453, 23.365], [4.102, 8.165, 16.816], [0.287, 1.457, 21.974], [2.815, 4.948, 21.776], [1.399, 6.702, 22.258], [3.906, 5.975, 18.799], [0.207, 9.718, 17.132], [0.285, 4.952, 21.972], [2.311, 0.344, 14.413], [0.735, 1.445, 15.229], [1.051, 3.095, 20.16], [4.464, 4.051, 13.997], [6.212, 0.017, 15.142], [5.274, 8.582, 15.163], [5.446, 7.583, 11.664], [3.84, 7.269, 13.505], [3.6, 8.551, 12.0], [9.859, 9.443, 14.447], [5.806, 7.575, 13.657], [7.998, 10.323, 16.387], [2.523, 1.419, 12.618], [9.174, 8.432, 16.26], [6.403, 5.459, 15.927], [4.543, 3.009, 15.564], [2.332, 6.945, 16.491], [6.212, 3.532, 16.1], [7.486, 8.574, 13.814], [3.849, 3.369, 19.511], [2.852, 8.483, 18.599], [2.908, 5.682, 14.77]]}, "structure_after_r2SCAN": {"cell_angstrom": [10.5, 10.5, 29.0], "elements": "O O O O O Si Si Si Si O Si Si O O O O O O O O Si Si O O Si Si O O O O Si O O Si Si O O Si O O Si Si Si Si O Si O O O O O O Si Si O O O Si O O O O O Si O O O O O Si O O Hf O Hf Hf Hf Hf O O O O O O O O O O O Hf O O O O O O O O O O O O O O Hf Hf Hf O O O O O Hf Hf Hf O O O O O Hf Hf Hf Hf Hf Hf O Hf O Hf Hf O O O O O Hf Hf O O Hf O O O Dy O O O Dy O O O Ti O Ti O O Dy Ti Ti O O O O O Dy", "tags": "0110100111100100111001010110001111000011111110111000011100000000001110012211112111212112212221211212122112122121212112121221222211221111212221121111111111111111111111", "positions_angstrom": [[1.5, 6.109, 8.544], [0.463, 0.77, 11.362], [1.723, 8.364, 12.154], [9.453, 1.032, 5.217], [9.65, 7.523, 12.456], [4.208, 8.184, 6.222], [9.647, 2.476, 6.012], [8.983, 8.808, 13.203], [0.501, 7.437, 11.567], [3.67, 9.355, 10.392], [7.832, 5.059, 9.356], [3.072, 6.487, 8.411], [7.533, 4.379, 7.914], [1.427, 4.79, 13.842], [8.498, 3.562, 5.599], [2.8, 2.696, 7.536], [2.355, 1.618, 9.875], [1.2, 3.342, 11.51], [4.982, 4.919, 11.599], [9.347, 2.106, 7.575], [7.524, 4.675, 6.327], [0.675, 4.558, 12.441], [7.769, 8.031, 7.656], [7.924, 3.928, 10.485], [6.704, 9.218, 7.686], [0.026, 6.722, 8.866], [3.492, 3.53, 16.736], [3.265, 4.152, 5.452], [8.193, 6.123, 5.943], [9.105, 8.671, 5.416], [1.704, 1.802, 11.368], [6.604, 0.79, 13.406], [9.014, 0.573, 9.714], [5.42, 0.767, 12.364], [9.963, 10.041, 5.729], [0.976, 9.902, 5.209], [5.645, 8.907, 6.501], [2.952, 1.328, 8.401], [5.832, 0.305, 10.883], [4.902, 2.308, 12.156], [5.391, 3.759, 12.647], [5.231, 6.232, 10.663], [9.38, 0.706, 11.269], [8.326, 3.535, 12.002], [9.294, 5.766, 9.326], [2.338, 2.895, 5.98], [8.87, 9.925, 12.066], [3.826, 6.552, 9.887], [6.56, 6.023, 9.758], [3.351, 7.867, 7.576], [0.69, 3.065, 5.848], [9.98, 10.101, 7.351], [4.397, 5.188, 6.09], [4.93, 10.14, 9.73], [5.87, 9.039, 9.045], [6.989, 3.75, 12.905], [5.934, 4.643, 5.887], [2.359, 10.478, 5.824], [3.961, 5.355, 7.659], [3.424, 9.337, 5.402], [2.252, 0.192, 7.457], [2.692, 1.472, 5.23], [4.458, 0.77, 8.665], [8.807, 7.499, 6.549], [10.143, 7.243, 7.412], [4.354, 6.725, 5.476], [0.212, 7.852, 10.018], [9.55, 4.389, 12.619], [8.717, 1.99, 11.955], [9.003, 0.622, 8.132], [7.481, 0.161, 7.703], [0.952, 5.893, 11.538], [4.584, 4.9, 23.626], [5.734, 3.149, 24.051], [2.201, 10.143, 18.415], [7.987, 2.94, 18.529], [2.622, 6.545, 18.699], [10.16, 1.127, 16.794], [10.984, 3.159, 24.055], [1.334, 10.382, 20.279], [9.737, 5.968, 18.972], [3.651, 1.055, 18.89], [3.292, 3.157, 24.002], [9.018, 0.949, 18.983], [6.054, 4.9, 22.237], [1.093, 1.662, 18.285], [9.54, 3.306, 19.833], [6.053, 8.402, 22.234], [10.98, 10.158, 24.05], [7.42, 10.139, 18.562], [8.539, 10.156, 24.0], [8.581, 8.406, 22.043], [6.055, 1.404, 22.232], [6.446, 1.567, 18.324], [3.289, 10.154, 23.997], [8.542, 8.512, 18.576], [4.724, 1.311, 15.349], [3.333, 1.409, 22.042], [5.923, 9.301, 17.489], [3.331, 8.408, 22.038], [9.093, 2.792, 16.958], [5.731, 10.153, 24.047], [5.729, 6.651, 24.05], [1.655, 4.704, 18.487], [7.987, 6.63, 18.759], [1.919, 10.159, 22.524], [5.321, 1.5, 20.061], [8.582, 4.905, 22.045], [10.98, 6.655, 24.051], [4.328, 10.03, 12.883], [8.537, 6.659, 24.0], [3.069, 9.836, 16.469], [7.173, 3.153, 22.525], [10.574, 1.478, 20.182], [1.923, 3.159, 22.526], [6.547, 6.086, 14.157], [6.87, 6.529, 20.405], [8.584, 1.408, 22.044], [6.531, 10.346, 20.337], [8.541, 3.156, 24.002], [5.664, 4.889, 20.067], [4.582, 8.402, 23.623], [9.832, 8.406, 23.628], [10.886, 4.839, 20.085], [7.169, 6.652, 22.526], [9.835, 4.905, 23.629], [3.288, 6.658, 23.993], [4.587, 1.402, 23.626], [1.568, 6.51, 20.397], [2.739, 2.963, 18.561], [7.17, 10.154, 22.525], [0.804, 8.408, 22.238], [5.104, 6.31, 16.358], [6.742, 3.059, 20.437], [7.994, 6.656, 16.666], [6.986, 4.777, 18.475], [9.836, 1.408, 23.629], [4.301, 8.322, 16.798], [0.805, 1.411, 22.238], [3.333, 4.902, 22.04], [1.918, 6.656, 22.522], [4.382, 5.96, 19.06], [0.471, 9.722, 17.449], [0.803, 4.907, 22.236], [2.67, 0.528, 14.568], [0.932, 1.346, 15.406], [1.549, 3.036, 20.428], [4.573, 4.032, 14.086], [6.564, -0.133, 15.256], [5.245, 8.677, 15.027], [5.406, 7.546, 11.659], [3.828, 7.23, 13.527], [3.537, 8.541, 12.01], [9.87, 9.091, 14.512], [5.802, 7.596, 13.606], [8.411, 10.373, 16.543], [2.523, 1.402, 12.668], [9.565, 8.42, 16.495], [6.655, 5.599, 15.934], [4.88, 3.041, 15.677], [2.582, 6.9, 16.661], [6.49, 3.731, 16.096], [7.443, 8.59, 13.734], [4.315, 3.335, 19.739], [3.254, 8.487, 18.702], [3.04, 5.66, 14.863]]}, "notes_on_the_results": {"known_limit": "Where our DFT code holds a lanthanide's 4f shell in the core, it uses pslibrary's PAW files with an added f projector. That projector was set by agreement with VASP, so a repeat in VASP isn't wholly independent. "}, "run_times": ["melt and quench of 2 cells with the learned potential PET-MAD, 64 runs (166 atoms): 2,446 to 5,198 s each on 4 vCPUs (AMD EPYC, Intel Xeon).", "r²SCAN relaxation in our DFT code, 127 runs (166 atoms): 114 to 1,018 s each on 16 vCPUs (AMD EPYC, Intel Xeon).", "HSE06 single point in our DFT code, 4 runs (166 atoms): 541 to 1,932 s each on 16 vCPUs (AMD EPYC, Intel Xeon)."]}